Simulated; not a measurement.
{"formula": "Ba2Pt2Sn", "space_group": "Immm", "property": "Mössbauer parameters", "of": {"nucleus": "119Sn"}, "method": {"name": "r²SCAN", "program": "dft", "known_error": "In our tests its isomer shifts missed 27 measured ones by 0.12 mm/s on average, and its splittings were typically a quarter off, and too large for tin(II)."}, "notes": ["The parameters are for atoms at rest. Velocities are for the γ ray of 23.87 keV. The splitting has the sign of eQVzz, for the excited level's tabulated quadrupole moment Q of −132 mb (Stone, IAEA, INDC(NDS)-0833, 2021).", "The isomer shift is against CaSnO₃ or SnO₂, from the density at the nucleus by a straight line that is fitted to the measured shifts of 27 sites. How well it ranks similar crystals hasn't been tested.", "Spin–orbit coupling is left out, which can move the gradients at and beside Pt and Sn. In our tests it moved some heavy elements' by next to nothing, and Bi's in Bi₂Se₃ by over half."], "structure": {"cell": {"a": 4.64, "b": 5.922, "c": 10.047}, "sites": [["Ba", "4i", 0, 0, 0.3018], ["Pt", "4g", 0, 0.2615, 0], ["Sn", "2b", 0, 0.5, 0.5]], "relaxed_in": "r²SCAN", "starting_structure": "a calculated one from the Alexandria database"}, "values": {"sites": {"Sn": {"isomer_shift_mm_per_s": 1.8, "quadrupole_splitting_mm_per_s": 0.57, "Vzz_1e21_V_per_m2": -6.82, "asymmetry": 0.04, "Vzz_axis": "along c"}}}, "ground_state": {"method": "r²SCAN", "program": "dft", "energy_above_hull_meV_per_atom": 83, "magnetic_order": "none"}, "notes_on_the_results": {"notes": ["By Löwdin's projections, Sn's valence shell holds 1.37 s and 2.85 p electrons, of which the p orbital along the axis of Vzz holds 1.04 electrons, and the two across it 0.91 each on average. These counts move charge from anions to cations, so they compare only between sites with like neighbours, and to about 0.03 electron. In our tests an imbalance of under 0.2 electron followed the gradient poorly. In a few test crystals an s electron was worth about +3.6 mm/s of shift, and a p electron −0.4."]}, "run_times": {"this_property": ["r²SCAN single point with electric field gradients (5 atoms, 3,072 k-points): 8 s on 16 vCPUs (AMD EPYC).", "r²SCAN single point with electric field gradients (5 atoms, 1,536 k-points): 17 s on 4 vCPUs (AMD EPYC).", "r²SCAN single point (5 atoms, 784 k-points): 24 s on 4 vCPUs (AMD EPYC).", "Together these used 4.9 vCPU-minutes."]}}